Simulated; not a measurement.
{"formula": "Bi2MgCrO6", "space_group": "P-1", "property": "plasma frequency and Fermi velocity", "method": {"name": "r²SCAN+U (U = 1 eV on Cr)", "program": "The DFT code and BoltzTraP2 26.3.1", "known_error": "In our tests on 28 metals, its plasma frequencies missed the measured ones by 13% in the median and were mostly too high, most of all in the magnets Fe and FeSn, at 1.7 and 2.6 times the measured."}, "notes": ["BoltzTraP2 interpolated the bands from 2457 irreducible k-points. The sums over the Fermi surface are at 300 K, without spin–orbit coupling. The plasma frequency is Drude's, unscreened. All electrons are taken to have one mean free path λ, which isn't calculated. Correlations that make electrons heavier are left out.", "These figures depend on the U, and this method can leave a real Mott insulator metallic.", "These are the figures of the magnetic order that is given, and can change much with that order.", "The remaining notes are on the crystal's structure and ground state.", "r²SCAN+U can choose the wrong magnetic order, or give one to a crystal that really has none.", "With a U, an order of the d orbitals can distort a crystal far more than it really does."], "caution": "Some of these results are doubtful; see the notes after them.", "structure": {"cell": {"a": 5.43, "b": 5.458, "c": 5.502, "alpha": 60.74, "beta": 89.56, "gamma": 60.27}, "sites": [["Bi", "2i", 0.2213, 0.5222, 0.7178], ["Mg", "1a", 0, 0, 0], ["Cr", "1f", 0.5, 0, 0.5], ["O", "2i", 0.199, 0.4909, 0.3122], ["O", "2i", 0.1994, 0.9964, 0.3195], ["O", "2i", 0.352, 0.9278, 0.819]], "relaxed_in": "r²SCAN+U (U = 1 eV on Cr)", "starting_structure": "a calculated one from the Alexandria database"}, "values": {"plasma_frequency_eV": 0.49, "rms_fermi_velocity_1e5_m_per_s": 1.3, "resistivity_times_mean_free_path_1e-16_ohm_m2": 279, "lowest_plasma_frequency_eV": 0.39, "highest_plasma_frequency_eV": 0.6, "resistivity_times_mean_free_path_along_best_axis_1e-16_ohm_m2": 197, "resistivity_times_mean_free_path_along_worst_axis_1e-16_ohm_m2": 399, "spin_polarisation_of_current_percent": 100}, "ground_state": {"method": "r²SCAN+U", "program": "dft", "energy_above_hull_meV_per_atom": 89, "magnetic_order": "ferromagnetic", "kind_of_order_is_decided_in_this_method": false}, "notes_on_the_results": {"notes": ["The plasma frequency is 0.60 eV at 2° from c, 0.48 at 18° from a and 0.39 at 18° from the normal to the ac plane, with a root mean square of 0.49.", "The resistivity times λ is 197 × 10⁻¹⁶ Ω m² at 5° from c, 317 at 13° from a and 399 at 12° from the normal to the ac plane, with a harmonic mean of 279.", "The mean plasma frequency is 0.49 eV for the majority spin and 0.00 eV for the minority spin, which add in squares. In these sums the two spins have 0.06 and 0.00 states per eV and atom. With one relaxation time, the current's spin polarisation is 100%, in favour of the majority spin.", "In this method it has few carriers, whose number rests on a slight overlap of the bands, so these figures are only rough.", "The remaining notes are on the crystal's structure and ground state.", "The crystal's relaxation began in space group C2/m with 10 atoms in the primitive cell, and didn't keep that symmetry.", "The magnetic order is undecided, since the lowest states are too close to rank with confidence.", "The crystal comes out as a metal with its U, which suits insulators: a U favours moments, and an order of charges or orbitals that would open a gap can be missed.", "Spin–orbit coupling takes the ground state's density of states at the Fermi level from 0.07 to 0.09 per eV per atom."]}, "run_times": {"this_property": ["r²SCAN+U single point with band energies, 7 runs (10 atoms, 9×9×9 k-mesh, spin-polarised): from 25 s to 44 s (both of those: bands at 819 k-points) on 16 vCPUs (AMD EPYC), summing to 4.3 min.", "BoltzTraP2, band interpolation and Boltzmann transport, 3 runs (10 atoms, 3 bands): from 3 s (365 irreducible k-points) to 22 s (2,457 irreducible k-points) on 4 vCPUs (Intel Xeon), summing to 29 s.", "Together these used 71 vCPU-minutes."]}}